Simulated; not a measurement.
{"formula": "Sc4Ru7Si6", "space_group": "Im-3m", "property": "relaxed structure and formation energy", "method": {"name": "r²SCAN", "program": "dft", "known_error": "On alloys and other crystals with few anions or none in our tests, it missed measured formation enthalpies by 0.05 eV per atom and volumes by 1.5% on average. Its competing phases and elements may have used any of our builds. Put on one zero, their energies agreed within 0.13 meV per atom in nine of ten, but about one magnetic run in fifty ended in another state."}, "notes": ["A learned potential took the relaxation's first steps, and DFT finished it. No distortion of lower symmetry was looked for, except any that an order of spins or orbitals brings, so the crystal may be unstable against one.", "The hull is built from a list of measured and predicted phases of these elements, in the same method. Most of those were relaxed by a learned potential and then loosely by DFT, which in a few left the potential's cell as it was.", "In our tests the cohesive energies of 22 transition metals missed by 0.4 eV per atom on average, and a compound carries its elements' errors in proportion.", "The states at the Fermi level are averaged over about 0.1 eV.", "A label such as Ru1 counts that element's sites, in the structure's order.", "The formation energy is relative to hcp Sc (ferromagnetic in r²SCAN, unlike the real metal; the moments lower that metal by about 40 meV per Sc atom), hcp Ru and diamond Si.", "Our list of phases has no other structure of this formula, so none was compared."], "values": {"formation_energy_eV_per_atom": -0.78, "energy_above_hull_meV_per_atom": 99, "cohesive_energy_eV_per_atom": 5.97, "band_gap_eV": 0.0, "states_at_fermi_level_per_eV_per_atom": 0.6, "unenhanced_sommerfeld_coefficient_mJ_per_K2_per_mol_of_atoms": 1.4, "density_g_per_cm3": 6.87, "volume_Å3_per_atom": 15.0, "magnetic_order": "none", "dimensions_of_bonding": 3, "is_polar": false, "nearest_neighbours_Å": {"Ru–Si": 2.49, "Sc–Ru": 2.82}, "neighbours": {"Sc": "8 Ru (6 at 2.82 and 2 at 3.46 Å) and 6 Si at 2.87 Å", "Ru1": "6 Si at 2.51 Å and 8 Sc at 3.46 Å", "Ru2": "4 Si at 2.49 Å, 4 Ru at 2.82 Å and 4 Sc at 2.82 Å [cuboctahedron]", "Si": "5 Ru (4 at 2.49 and 1 at 2.51 Å) and 4 Sc at 2.87 Å"}, "shortest_distances_of_other_pairs_Å": {"Si–Si": 2.98, "Sc–Sc": 4.0}, "lowest_mixture_of_other_formulas": [{"formula": "ScRuSi", "space_group": "P-62m", "share_of_atoms": 0.529, "formation_energy_eV_per_atom": -0.969, "structure_is_from": "the Materials Project"}, {"formula": "ScRu4Si3", "space_group": "I4_1/amd", "share_of_atoms": 0.471, "formation_energy_eV_per_atom": -0.778, "structure_is_from": "our own calculations"}], "energy_above_that_mixture_meV_per_atom": 99}, "structure": {"cell": {"a": 7.99}, "sites": [["Sc", "8c", 0.25, 0.25, 0.25], ["Ru", "2a", 0, 0, 0], ["Ru", "12d", 0.25, 0, 0.5], ["Si", "12e", 0.3138, 0, 0]], "relaxed_in": "r²SCAN", "before_relaxation": {"source": "a calculated one from the Alexandria database", "space_group": "Im-3m", "cell": {"a": 8.026}, "sites": [["Sc", "8c", 0.25, 0.25, 0.25], ["Ru", "2a", 0, 0, 0], ["Ru", "12d", 0.25, 0, 0.5], ["Si", "12e", 0.3122, 0, 0]]}}, "notes_on_the_results": {"notes": ["The relaxed crystal is itself among the listed phases, one built by analogy with a form of Sc₄Ru₇Ge₆.", "No lower state came from starting with parallel or opposed spins."]}, "run_times": {"relaxation_and_ground_state": ["The learned potential PET-MAD, first guess at the structure, which DFT may not use (17 atoms): 12 s on 4 vCPUs (AMD EPYC).", "r²SCAN single point, 9 runs (17 atoms): from 15 s (5×5×5 k-mesh, light settings) to 32 s (5×5×5 k-mesh, spin-polarised, light settings) on 4 vCPUs (Intel Xeon), summing to 3.5 min.", "r²SCAN single point, 3 runs (34 atoms, 108 k-points, spin-polarised, light settings): 28 to 55 s each on 16 vCPUs (Intel Xeon), summing to 2.1 min.", "r²SCAN relaxation (17 atoms, 6×6×6 k-mesh, 5 steps): 5 s on 16 vCPUs (AMD EPYC).", "r²SCAN single point with band energies (17 atoms, 6×6×6 k-mesh, bands at 50 k-points): 7 s on 16 vCPUs (AMD EPYC).", "Together these used 53 vCPU-minutes."]}}